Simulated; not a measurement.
{"formula": "AgCuGa2O4", "space_group": "P-6m2", "property": "quasiparticle band gap", "method": {"name": "G₀W₀ from r²SCAN with the DFT code's correction for the incomplete basis, without phonons or spin–orbit coupling, but for the values that name the coupling", "program": "The DFT code, with the basis correction from", "known_error": "In our tests on 40 compounds of Cu, G₀W₀ from r²SCAN with the basis correction and the self-energy's diagonal alone missed 26 measured band gaps by 0.3 eV on average (by 14% in the median) and by 0.8 at worst, and was too wide in 6 and too narrow in 20. It lay from 0.19 eV below to 0.78 eV above the 14 measured optical gaps, which excitons can lower, and differed from them by 7% in the median. Spin–orbit coupling was included in those tests."}, "notes": ["For the gap with spin–orbit coupling, each band edge is moved as the coupling moves it in r²SCAN.", "Excitons absorb light below this gap: by some tens of meV in a covalent semiconductor, by up to several tenths of an eV in an oxide, and by 1 to 4 eV where molecular ions or separate groups, such as NO₂⁻ or VO₄³⁻, hold them.", "The remaining notes are on the crystal's structure and ground state.", "r²SCAN binds monovalent Cu in oxides too weakly against divalent Cu and the metal, by about 0.1 eV for each Cu atom in our test against measurement. So it makes Cu₂O unstable against CuO and Cu, though the real one is stable."], "structure": {"cell": {"a": 2.976, "c": 11.924}, "sites": [["Ag", "1a", 0, 0, 0], ["Cu", "1d", "1/3", "2/3", 0.5], ["Ga", "2i", "2/3", "1/3", 0.2605], ["O", "2g", 0, 0, 0.1763], ["O", "2h", "1/3", "2/3", 0.3449]], "relaxed_in": "r²SCAN", "starting_structure": "a calculated one from the Open Quantum Materials Database"}, "values": {"band_gap_eV": 1.63, "gap_type": "indirect", "valence_top_at": "H", "conduction_bottom_at": "Γ", "least_direct_gap_eV": 2.83, "least_direct_gap_at": "Γ", "numerical_error_eV": 0.25, "quasiparticle_weight_at_valence_top": 0.69, "quasiparticle_weight_at_conduction_bottom": 0.78, "gap_between_the_same_states_in_r²SCAN_eV": 0.6, "gap_between_the_same_states_with_bare_exchange_eV": 9.7, "band_gap_with_spin_orbit_eV": 1.63, "least_direct_gap_with_spin_orbit_eV": 2.78}, "ground_state": {"method": "r²SCAN", "program": "dft", "energy_above_hull_meV_per_atom": 31, "band_gap_eV": 0.6, "magnetic_order": "none"}, "notes_on_the_results": {"notes": ["On 243 k-points, with the screening and the empty bands cut off at 100 eV, G₀W₀'s gap is an unconverged 1.42 eV between the final edge states. Extrapolating the mesh, from 128 and 243 points, changes that by −0.01 eV. The DFT code's own correction for the incomplete basis, taken from two further runs on that finer mesh, one without it and one with it and with the program's own choice of bands and screening cutoff, changes it by +0.22 eV. An edge lies between the mesh's points, where the correction is interpolated. The numerical error is about ±0.25 eV, mostly from the basis. The basis's share of that error isn't measured for this crystal, but is taken as 40% of the correction, and at least 0.25 eV.", "G₀W₀ more than doubles r²SCAN's gap, so it depends more than usual on that start. In our tests on 14 such crystals (with an extrapolated basis), a start from HSE06 gave 0.1 to 1.3 eV more, with a median of 0.45.", "The compact d levels of Ag and Cu converge very slowly with the basis in GW, so where they form a band edge, the gap rests on the DFT code's correction for that basis, and may be off by a few tenths of an eV.", "Spin–orbit coupling changes r²SCAN's gap by under 0.02 eV.", "As is usual, this G₀W₀ takes only the self-energy's diagonal, and linearises the quasiparticle equation. The weights Z are from the runs without the basis correction.", "The DFT code gives the quasiparticle levels and their correction for the basis, and our own scripts extrapolate them in k-points and interpolate them onto a denser mesh of k-points."]}, "run_times": {"this_property": ["G₀W₀@r²SCAN quasiparticle energies with their ground state (8 atoms, 128 k-points, 252 bands, 100 eV screening cutoff): 69 s on 4 vCPUs (AMD EPYC).", "G₀W₀@r²SCAN quasiparticle energies with their ground state (8 atoms, 243 k-points, 252 bands, 100 eV screening cutoff): 29 s on 16 vCPUs (AMD EPYC).", "r²SCAN single point with band energies (8 atoms, 363 k-points, bands at 39 k-points): 11 s on 4 vCPUs (AMD EPYC).", "G₀W₀@r²SCAN quasiparticle energies without the basis correction, with their ground state (8 atoms, 243 k-points, 252 bands, 100 eV screening cutoff): 71 s on 4 vCPUs (Intel Xeon).", "G₀W₀@r²SCAN quasiparticle energies with the basis correction, with their ground state (8 atoms, 243 k-points, 184 bands, 100 eV screening cutoff): 84 s on 4 vCPUs (Intel Xeon).", "r²SCAN+SOC single point with band energies (8 atoms, 243 k-points, with a search for the band edges over many further k-points): 10 s on 16 vCPUs (AMD EPYC).", "Together these used 26 vCPU-minutes."]}}